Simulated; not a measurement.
{"formula": "C4H8CrO5", "space_group": "C2/c", "property": "relaxed structure and formation energy", "method": {"name": "r²SCAN+U+rVV10 (U = 1 eV on Cr)", "program": "dft", "known_error": "On molecular and organic crystals with hydrogen in our tests, none with a Hubbard U, it put 14 formation energies 0.1 eV per atom below their measured enthalpies, and made volumes 5% too small, on average. Its competing phases and elements may have used any of our builds. Put on one zero, their energies agreed within 0.13 meV per atom in nine of ten, but about one magnetic run in fifty ended in another state."}, "notes": ["The hull is built from a list of measured and predicted phases of these elements, in the same method. Most of those were relaxed by a learned potential and then loosely by DFT, which in a few left the potential's cell as it was.", "The energies of the metals with a U, and of O₂, F₂ and Cl₂, each have a shift that is fitted to measured formation enthalpies.", "The formation energy leaves out zero-point energy, which matters with so much hydrogen.", "An organic compound can lie far above the hull and still keep, since its bonds change only over high barriers.", "The groups are judged by their atoms' distances, and leave out bonds to metals.", "A label such as H1 counts that element's sites, in the structure's order.", "The formation energy is relative to Cr's fitted energy, H₂ molecules, graphite and O₂'s fitted energy.", "Our list of phases has no other structure of this formula, so none was compared.", "In our tests on oxides, the gap in r²SCAN with a U missed measured ones by 0.5 eV on average, and was about as often too wide as too narrow.", "r²SCAN+U+rVV10 can choose the wrong magnetic order, or give one to a crystal that really has none."], "caution": "Some of these results are doubtful; see the notes after them.", "values": {"formation_energy_eV_per_atom": -0.859, "energy_above_hull_meV_per_atom": 135, "band_gap_eV": 2.99, "gap_is_direct": false, "least_direct_gap_eV": 3.0, "density_g_per_cm3": 1.86, "volume_Å3_per_atom": 9.33, "magnetic_order": "antiferromagnetic", "kind_of_order_is_decided_in_this_method": true, "net_moment_μB_per_formula_unit": 0.0, "covalent_groups_of_non_metals_per_formula_unit": {"C2H3O2": 2, "H2O": 1}, "dimensions_of_bonding": 0, "is_polar": false, "nearest_neighbours_Å": {"H–O": 0.97, "H–C": 1.09, "C–O": 1.27, "Cr–O": 2.0}, "neighbours": {"Cr": "5 O at 2.00 to 2.23 Å and 1 Cr at 2.49 Å", "H1, H2, H4, H5, H7 and H8": "1 C at 1.09 Å", "H3": "1 O at 0.98 Å, facing 1 O at 1.74 Å (O–H···O 179°)", "H6": "1 O at 0.97 Å, facing 1 O at 1.85 Å (O–H···O 168°)", "C1 and C3": "2 O at 1.27 Å (123 to 124° apart) and 1 C at 1.49 Å", "C2 and C4": "3 H at 1.09 Å and 1 C at 1.49 Å", "O1, O2, O3 and O5": "1 C at 1.27 Å and 1 Cr at 2.00 to 2.03 Å (C–O–Cr 121 to 123°)", "O4": "2 H at 0.97 and 0.98 Å (106° apart) and 1 Cr at 2.23 Å"}, "lowest_mixture_of_other_formulas": [{"formula": "Cr(OH)3", "space_group": "R-3", "share_of_atoms": 0.389, "formation_energy_eV_per_atom": -1.58, "structure_is_by_analogy": true}, {"formula": "H2O", "space_group": "R-3", "share_of_atoms": 0.333, "formation_energy_eV_per_atom": -1.085, "structure_is_from": "the Materials Project"}, {"formula": "C", "share_of_atoms": 0.208}, {"formula": "CH4", "space_group": "I-43m", "share_of_atoms": 0.069, "formation_energy_eV_per_atom": -0.258, "structure_is_from": "the Materials Project"}], "energy_above_that_mixture_meV_per_atom": 135}, "structure": {"cell": {"a": 12.997, "b": 8.464, "c": 13.682, "beta": 116.8}, "sites": [["Cr", "8f", 0.0477, 0.0814, 0.4564], ["H", "8f", 0.061, 0.4916, 0.4177], ["H", "8f", 0.0953, 0.3936, 0.8259], ["H", "8f", 0.1195, 0.157, 0.3005], ["H", "8f", 0.1416, 0.3926, 0.2068], ["H", "8f", 0.1799, 0.4281, 0.6625], ["H", "8f", 0.1914, 0.2856, 0.3854], ["H", "8f", 0.1988, 0.4203, 0.9622], ["H", "8f", 0.2413, 0.3935, 0.1504], ["C", "8f", 0.0681, 0.2579, 0.9435], ["C", "8f", 0.1065, 0.4054, 0.9095], ["C", "8f", 0.1878, 0.0214, 0.688], ["C", "8f", 0.2113, 0.4577, 0.2021], ["O", "8f", 0.0096, 0.2717, 0.9962], ["O", "8f", 0.098, 0.1263, 0.9195], ["O", "8f", 0.1042, 0.0627, 0.1819], ["O", "8f", 0.1276, 0.212, 0.3667], ["O", "8f", 0.1876, 0.0899, 0.6054]], "relaxed_in": "r²SCAN+U+rVV10 (U = 1 eV on Cr)", "before_relaxation": {"source": "a measured one from the Crystallography Open Database", "space_group": "C2/c", "cell": {"a": 13.101, "b": 8.563, "c": 13.835, "beta": 116.7}, "sites": [["Cr", "8f", 0.045, 0.0745, 0.459], ["H", "8f", 0.0609, 0.4941, 0.4229], ["H", "8f", 0.0963, 0.3887, 0.832], ["H", "8f", 0.1184, 0.152, 0.2977], ["H", "8f", 0.148, 0.3851, 0.21], ["H", "8f", 0.1796, 0.4263, 0.6743], ["H", "8f", 0.1962, 0.2828, 0.3927], ["H", "8f", 0.1976, 0.4119, 0.9565], ["H", "8f", 0.241, 0.4032, 0.1512], ["C", "8f", 0.068, 0.2574, 0.9467], ["C", "8f", 0.1052, 0.4048, 0.9132], ["C", "8f", 0.1858, 0.022, 0.6858], ["C", "8f", 0.2131, 0.4589, 0.2057], ["O", "8f", 0.0098, 0.2686, 0.9988], ["O", "8f", 0.0977, 0.128, 0.9223], ["O", "8f", 0.1023, 0.0595, 0.1805], ["O", "8f", 0.1271, 0.2045, 0.37], ["O", "8f", 0.186, 0.088, 0.604]]}}, "measured": ["Measured at 100 K: a = 13.101 Å, b = 8.563 Å, c = 13.835 Å and β = 116.70° (Herich et al., Acta Crystallographica B, 2018; COD 2108331). The relaxed volume is 3.1% smaller. In the measured cell, the relaxed fractional coordinates put every atom but H within 0.09 Å of its measured place, and every H within 0.17 Å. A measured place of H is often rough, above all where it was found with X-rays, which hardly see H and put it too near the atom that it is bonded to. One Cr atom's nearest Cr in the measured crystal lies at 2.35 Å, and in the relaxed one those two lie 2.49 Å apart. Either the calculation or the measurement may be at fault, since published coordinates are often much less sure than the cell."], "notes_on_the_results": {"notes": ["DFT reaches this structure both by itself and after a learned potential has taken the relaxation's first steps. No distortion of lower symmetry was looked for, except any that an order of spins or orbitals brings, so the crystal may be unstable against one.", "Some of its opposed spins lie within one molecule or ion, so they may only be paired there, with no long-range order.", "The strongest bonds, judged by their lengths, form separate Cr₂H₁₆C₈O₁₀ groups, and the shortest contact between those is H–O at 1.74 Å. Between atoms other than H it is O–O at 2.72 Å.", "Occupations of the d shells' natural orbitals, out of 1 for each spin, with U = 1 eV on Cr: Cr, majority 0.98 × 2, 0.96, 0.84, 0.24 and minority 0.18, 0.17, 0.06, 0.05, 0.04.", "The electrons with a U may settle in several states, and this is the lowest that a search found in this cell.", "The band gap is indirect, from the zone-boundary point k = (1, 0, 0) to the zone-boundary point k = (0.5, 0.5, 0). The least direct gap lies at the zone-boundary point k = (0.5, 0.5, 0). Here k is in the reciprocal axes of the conventional cell."]}, "run_times": {"relaxation_and_ground_state": ["The learned potential PET-OMat, first guess at the structure, which DFT may not use (72 atoms): 23 s on 4 vCPUs (AMD EPYC).", "r²SCAN+U+rVV10 single point, 16 runs (spin-polarised): from 11 s (72 atoms, 15 k-points, light settings) to 41 s (144 atoms, 8 k-points, light settings) on 16 vCPUs, summing to 6.1 min.", "r²SCAN+U+rVV10 search for the lowest filling of the orbitals, 3 runs (72 atoms, spin-polarised, light settings): from 17 s (9 k-points) to 1.9 min (4 k-points) on 16 vCPUs, summing to 3.2 min.", "r²SCAN+U+rVV10 relaxation, 5 runs (72 atoms, spin-polarised): from 49 s (60 k-points, 2 steps) to 77 s (15 k-points, 12 steps) on 16 vCPUs, summing to 5.0 min.", "r²SCAN+U+rVV10 single point with band energies, 2 runs (72 atoms, 60 k-points, spin-polarised): 73 s (bands at 52 k-points) and 75 s (bands at 12 k-points) on 16 vCPUs (AMD EPYC).", "Together these used 4.5 vCPU-hours."]}}